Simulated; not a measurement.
{"formula": "MgBe2S3", "space_group": "Cc", "property": "elastic stiffness", "method": {"name": "r²SCAN, from the stresses under strains of about 1% with the atoms relaxed, at 0 K", "program": "dft", "known_error": "In our tests of r²SCAN on semiconductors and insulators without moments, the bulk modulus was typically 6% from the measured one (167 crystals), and the shear modulus 4%, mostly too high (57)."}, "notes": ["The constants are the independent ones, in Voigt's notation, with x along a and y in the plane of a and b.", "The first three moduli are a polycrystal's, as Hill's means of Reuss's and Voigt's bounds, and they give the sound speeds and the Debye temperature. The hydrostatic bulk modulus is a single crystal's, in the limit of zero pressure. The minimum conductivity is Cahill's estimate of what vibrations alone would carry in the same solid fully disordered, at high temperature, and isn't the crystal's.", "An elastically stable crystal can still have unstable vibrations.", "The remaining notes are on the crystal's structure and ground state.", "The gap in r²SCAN is typically 20 to 30% too narrow, by our tests."], "values": {"bulk_modulus_GPa": 81.6, "shear_modulus_GPa": 43.0, "young_modulus_GPa": 110, "poisson_ratio": 0.28, "elastically_stable": true, "elastic_constants_GPa": {"C11": 149, "C12": 57.6, "C13": 40.0, "C22": 152, "C23": 46.3, "C33": 147, "C44": 43.3, "C55": 35.2, "C66": 47.1, "C15": 15.7, "C25": -11.5, "C35": -0.9, "C46": -13.5}, "density_g_per_cm3": 2.27, "hydrostatic_bulk_modulus_GPa": 81.4, "bulk_modulus_bounds_GPa": [81.4, 81.8], "shear_modulus_bounds_GPa": [40.6, 45.4], "universal_anisotropy_index": 0.6, "bulk_over_shear_modulus": 1.9, "young_moduli_along_x_y_z_GPa": [113, 115, 129], "linear_compressibilities_along_x_y_z_per_TPa": [4.15, 3.58, 4.55], "longitudinal_sound_speed_km_per_s": 7.82, "transverse_sound_speed_km_per_s": 4.35, "mean_sound_speed_km_per_s": 4.84, "debye_temperature_K": 562, "minimum_lattice_thermal_conductivity_W_per_m_K": 1.4}, "structure": {"cell": {"a": 6.264, "b": 10.977, "c": 6.203, "beta": 108.31}, "sites": [["Mg", "4a", 0, 0.0883, 0], ["Be", "4a", 0.0028, 0.4168, 0.994], ["Be", "4a", 0.4956, 0.243, 0.9931], ["S", "4a", 0.3538, 0.3978, 0.0944], ["S", "4a", 0.3583, 0.2302, 0.627], ["S", "4a", 0.4072, 0.0803, 0.1303]], "relaxed_in": "r²SCAN", "starting_structure": "a calculated one from the Alexandria database"}, "ground_state": {"method": "r²SCAN", "program": "dft", "energy_above_hull_meV_per_atom": 66, "magnetic_order": "none"}, "run_times": {"this_property": ["r²SCAN relaxation in a fixed cell for the elastic constants, 9 runs (12 atoms, 96 k-points): from 22 s (3 steps) to 46 s (4 steps) on 4 vCPUs, summing to 5.1 min."]}}